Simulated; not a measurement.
{"formula": "MgF2", "space_group": "P4_2/mnm", "property": "the elastic constants, and the bulk, shear and Young's moduli, in a hybrid", "method": {"name": "small strains in a hybrid, starting from the crystal as relaxed in B3LYP", "program": "dft", "run_in": "B3LYP", "as_run": ["The DFT code strained the relaxed crystal in B3LYP. Its stresses are corrected for a coarse k-mesh by runs of r²SCAN."], "in_general": "The crystal is strained slightly along each independent direction, in the hybrid that relaxed it and its own magnetic order. Each cell's atoms are relaxed on a coarse k-mesh, and r²SCAN's change of stress on a fine one corrects for that, except in a magnetic or correlated insulator, or where a strain nearly closes r²SCAN's gap. The moduli are Hill's means at 0 K. The DFT code relaxes the crystal and each strained cell's atoms, and gives the stresses. Our own scripts combine them and fit the constants."}, "notes": ["The DFT code strained the relaxed crystal in B3LYP. Its stresses are corrected for a coarse k-mesh by runs of r²SCAN."], "structure": {"cell": {"a": 4.659, "c": 3.063}, "sites": [["Mg", "2a", 0, 0, 0], ["F", "4f", 0.3032, 0.3032, 0]], "relaxed_in": "B3LYP", "starting_structure": "a measured one from the Crystallography Open Database"}, "values": {"bulk_modulus_in_GPa": 99, "shear_modulus_in_GPa": 54, "Young's_modulus_in_GPa": 137}, "notes_on_the_results": {"notes": ["Elastic constants in GPa (atoms relaxed under strains of about 1%, x along a and y in the plane of a and b): C₁₁ = 138, C₁₂ = 85.5, C₁₃ = 61.2, C₃₃ = 202, C₄₄ = 55.0, C₆₆ = 93.0.", "A polycrystal, by Hill's mean: bulk modulus 98.8 GPa, shear modulus 54.0 GPa, Young's modulus 137 GPa, Poisson's ratio 0.27.", "Held at the hybrid's lattice and not its own, and with its atoms relaxed, r²SCAN gives a bulk modulus of 95.4 GPa and a shear modulus of 53.8 GPa."]}, "run_times": {"this_calculation": ["r²SCAN relaxation in a fixed cell for the elastic constants, 5 runs (6 atoms, 300 k-points, 3 steps): 5 to 11 s each on 4 vCPUs (AMD EPYC), summing to 41 s.", "B3LYP relaxation in a fixed cell for the elastic constants, 4 runs (6 atoms, 54 k-points, 3 steps): 8 to 19 s each on 16 vCPUs, summing to 55 s.", "r²SCAN single point for the elastic constants, 8 runs (6 atoms): from 1 s (54 k-points) to 3 s (300 k-points) on 4 vCPUs (AMD EPYC), summing to 14 s.", "Together these used 18 vCPU-minutes."]}}